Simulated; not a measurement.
{"formula": "La6FeAg2", "space_group": "P2_1/c", "property": "orbital make-up of the electronic states", "method": {"name": "r²SCAN, with Löwdin's projections of the states", "program": "our DFT code", "known_error": "In our tests on 61 crystals, our DFT code and VASP agreed within 0.05 eV on a centre and 1 point on a share nine times in ten, but another choice of orbitals often changes a share by 10 to 60% of itself, and typically moves a centre by 0.1 eV, or by 0.3 for an early metal's d and 0.7 for a metal's p."}, "notes": ["Our DFT code projects the states on free atoms' orbitals, made orthogonal by Löwdin's method, and our own script averages over energy, so counts and shares are approximate.", "A shell's centre is the mean energy of the middle 80% of its filled states, over all its element's atoms, and its marks are the means around their 10% and 90% points. Its count includes its share of the bonds, so a formally empty shell has one too.", "Energies are from the Fermi level, and states are counted down to −12 eV, or −17 for La 5d. A shell may have gaps between its marks, so its centre is a mean and needn't be a level. Weight in a distant band can pull a mark far out, and the centre too.", "Densities of states are of both spins, and are converged to about 5%, except beside narrow peaks and in dips. Those at the Fermi level are averaged over about 0.1 eV, so beside a steep edge they take in its tail.", "The rest of the states lies in shells that aren't named, such as most elements' outer s, or in no orbital, as between the atoms. Most metals' empty p shells aren't projected on, so their neighbours' counts and shares take in part of that weight.", "The d shell of La is wide enough to take in part of the neighbours' states, so its weight in the filled states and at the Fermi level can be too high.", "The f shell of La is empty in the free atom, so its count is mixed in from other states, and its weight in the filled states and at the Fermi level depends much on the projection.", "The remaining notes are on the crystal's structure and ground state.", "r²SCAN puts the magnetic metals Cr, Fe and Co too low in energy beside many of their compounds, so one that has been made can seem unstable, most of all where that element is among its competing phases."], "structure": {"cell": {"a": 7.197, "b": 7.495, "c": 12.562, "beta": 123.41}, "sites": [["La", "4e", 0.1447, 0.0123, 0.248], ["La", "4e", 0.2511, 0.7045, 0.0528], ["La", "4e", 0.3359, 0.1993, 0.047], ["Fe", "2a", 0, 0, 0], ["Ag", "4e", 0.2908, 0.0729, 0.7592]], "relaxed_in": "r²SCAN", "starting_structure": "a calculated one from the Alexandria database"}, "values": {"filled_shells": {"La 5d": {"electrons_per_atom": 2.3, "centre_eV": -1.3, "lower_mark_eV": -3.1, "upper_mark_eV": -0.2}, "La 4f": {"electrons_per_atom": 0.1, "centre_eV": -1.15, "lower_mark_eV": -3.1, "upper_mark_eV": -0.1}, "Fe 3d": {"electrons_per_atom": 7.0, "centre_eV": -1.67, "lower_mark_eV": -2.0, "upper_mark_eV": -0.9}, "Ag 4d": {"electrons_per_atom": 9.7, "centre_eV": -5.08, "lower_mark_eV": -5.2, "upper_mark_eV": -5.0}}, "states_at_the_fermi_level_per_eV_per_atom": 1.07, "mean_states_per_eV_per_atom_in_ranges_from_the_fermi_level": {"−1.5 to 0 eV": 1.02, "−0.3 to 0 eV": 1.13, "0 to 0.3 eV": 1.02, "0 to 1.5 eV": 1.43}, "shares_at_the_fermi_level_percent": {"La 5d": 71, "La 4f": 7, "Fe 3d": 5, "Ag 4d": 1, "the rest": 16}, "states_at_the_fermi_level_per_eV_per_atom_of_its_element": {"La 5d": 1.14, "La 4f": 0.11, "Fe 3d": 0.52, "Ag 4d": 0.049}}, "ground_state": {"method": "r²SCAN", "program": "our DFT code", "energy_above_hull_meV_per_atom": 97, "magnetic_order": "none"}, "notes_on_the_results": {"notes": ["Within 1.5 eV of the Fermi level the density of states, per eV and atom and averaged over about 0.1 eV, is highest (1.95) at the upper end of that range. Within 1.5 eV of the Fermi level it is lowest (0.72) at −0.70 eV."]}, "run_times": {"this_property": ["Our DFT code, r²SCAN single point with density of states (18 atoms, 100 k-points, 567-point k-mesh for the density of states): 87 s on 16 vCPUs (AMD EPYC)."]}}